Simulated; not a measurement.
{"material": "amorphous SiO₂/largely crystalline HfO₂ with an oxide layer of 75% B and 25% Lu", "family": "dipole layers between amorphous silica and largely crystalline hafnia", "design": {"dopant": "Lu", "codopant": "B", "share": 75}, "added_cations_1e14_per_cm2": {"B": 5.44, "Lu": 1.81}, "method": "Learned potentials made this structure. NEP89 quenched the two films, and PET-MAD relaxed them, and then, with every mass set to 25 u, melted the middle of the stack at 5000 K, held it at 3200 K for 4.5 ps, cooled it to 1400 K in 9 ps and then to 100 K, and relaxed it. r²SCAN at 500 eV (PAW, Γ point, dipole correction) then relaxed it for up to 12 steps, towards 0.12 eV/Å. Atoms tagged 0 stayed where the potentials put them, and those tagged 2 moved as one body. The undoped stacks' and crystalline oxides' values were calculated beforehand in the DFT code, with the same PAW files. A threshold shift is the vacuum step of a blank, which is the same stack with a layer of HfO₂, less this stack's.", "check_against_measurements": "This method missed its check: for six elements, differences between mean shifts were 0.32 V off, where 0.25 was allowed and predicting no change gives 0.44. That supports a large change's direction, and not its size. The other quantities are unchecked. No measured shift was compared for B. No measured shift was compared for Lu.", "limits": "There is no silicon channel, gate metal or fixed charge, and the layer was put at the interface by hand. The potentials have no explicit long-range electrostatics. PET-MAD's energies favour large dipoles more than r²SCAN's do, so it probably exaggerates differences between layers. The slab's free faces can set its gap. The melt's height is fixed by an assumed volume for each oxide, which the added thickness mostly repeats.", "note": "This is one small glass. Its step scatters from glass to glass by 0.6 to 1.2 V, depending on the layer, so only the mean of many is a prediction. A state's shares are as the DFT code divides it among the atoms, and another division would give other shares.", "zero_of_the_shifts": "The blank only adds HfO₂ to HfO₂, which should shift nothing, yet its vacuum step lies 0.26 ± 0.05 V from that of the stack with no layer, for an unknown cause. So the zero of these shifts is unsure by about that much, and those from the blank were mostly more negative than the measured ones. This layer's mean shift is negative from the blank and positive from the stack with no layer, so the calculation doesn't show which way it moves a threshold.", "threshold_shift_of_all_cells_V": {"mean": -0.133, "standard_error": 0.079, "cells": 128, "mean_from_the_stack_with_no_layer": 0.132}, "r2SCAN": {"vacuum_step_hafnia_less_silica_eV": -2.396, "slab_gap_eV": 3.731, "highest_filled_state_shares": {"O": 0.9, "Si": 0.01, "Hf": 0.0, "B": 0.09, "Lu": 0.01}, "lowest_empty_state_shares": {"O": 0.39, "Si": 0.0, "Hf": 0.61, "B": 0.0, "Lu": 0.0}, "threshold_shift_V": 1.03, "largest_force_left_eV_per_angstrom": 0.393, "dopants": {"B": {"effective_coordination_number": 2.78, "oxygen_bond_angstrom": 1.348, "share_of_its_oxygens_on_Si": 0.31, "share_of_its_oxygens_on_Hf": 0.44}, "Lu": {"effective_coordination_number": 4.64, "oxygen_bond_angstrom": 2.2, "share_of_its_oxygens_on_Si": 0.27, "share_of_its_oxygens_on_Hf": 0.64}}, "Si_O_Si_bridges": 44, "oxygens_on_one_Si": 8, "O_O_bonds": 0}, "structure_from_the_learned_potentials": {"cell_angstrom": [10.5, 10.5, 29.0], "elements": "O O O O O Si Si O Si Si Si Si O O O O O O Si O O O Si O Si Si O Si Si O O O O O O Si O O O O Si O O O O Si Si Si O O O Si Si Si O O O O O O O Si O O O Si O O Si Si O O Hf O O O Hf Hf O O O O Hf O O Hf O O Hf O Hf O O O Hf O O O O O Hf Hf O O O O O O O Hf O O O O O O O Hf Hf Hf Hf O O O O O Hf O O Hf Hf O O Hf Hf O O Hf Hf O Hf Hf O O O B O O O O Lu O O O B O O B O B B O Lu B", "tags": "00011101110100101100001110110011101000110001010010101100001001111000111112211211212111211122221112222112222221121112112221112222221211211211122111111111111111111111", "positions_angstrom": [[0.65, 7.372, 8.74], [7.923, 1.244, 8.969], [8.606, 9.774, 5.956], [10.352, 4.023, 12.232], [2.714, 10.297, 11.166], [7.719, 6.711, 10.184], [7.054, 9.508, 6.398], [6.249, 6.925, 10.875], [8.166, 2.806, 9.326], [4.91, 6.668, 11.76], [3.577, 5.791, 7.331], [4.579, 1.269, 13.375], [9.646, 9.429, 8.263], [1.666, 3.479, 5.404], [8.849, 7.866, 10.206], [0.365, 2.667, 7.502], [10.421, 6.65, 12.627], [3.893, 5.536, 11.189], [6.63, 6.561, 7.134], [2.725, 1.775, 7.025], [2.504, 6.864, 6.731], [7.392, 6.573, 8.578], [0.378, 3.141, 10.989], [0.771, 1.578, 11.283], [5.353, 3.027, 15.533], [6.426, 0.661, 8.706], [5.469, 0.872, 9.984], [9.396, 5.336, 12.441], [10.016, 9.482, 6.695], [9.395, 3.806, 5.631], [9.604, 3.064, 9.989], [8.477, 5.562, 11.08], [4.191, 10.192, 13.259], [0.58, 0.2, 6.512], [3.451, 9.5, 18.854], [1.262, 1.297, 7.515], [8.175, 3.65, 7.944], [7.003, 2.709, 5.704], [6.85, 3.166, 10.267], [4.214, 3.274, 10.029], [0.353, 3.848, 6.355], [1.536, 0.612, 8.944], [5.041, 6.431, 7.422], [5.323, 2.056, 12.198], [3.737, 4.37, 6.585], [3.161, 9.272, 12.336], [5.783, 1.675, 6.014], [3.136, 2.977, 6.02], [6.755, 6.245, 20.082], [4.432, 2.27, 5.287], [3.197, 2.08, 13.634], [7.929, 3.869, 6.357], [3.174, 4.543, 10.108], [1.305, 0.254, 10.5], [6.676, 9.743, 7.971], [6.801, 7.912, 6.229], [5.627, 1.62, 7.648], [6.175, 0.134, 5.572], [4.055, 8.038, 11.834], [0.434, 5.36, 6.972], [0.163, 8.031, 6.278], [10.134, 8.477, 9.467], [0.372, 9.428, 10.556], [5.389, 6.284, 13.27], [1.772, 8.733, 13.03], [0.928, 6.899, 7.185], [2.892, 5.455, 8.762], [7.207, 5.324, 6.247], [5.45, 2.382, 10.606], [0.79, 7.556, 13.645], [1.716, 3.915, 10.452], [1.843, 6.638, 14.481], [10.273, 2.942, 18.67], [1.495, 0.172, 21.7], [10.239, 8.277, 23.71], [6.756, 9.197, 19.446], [6.604, 7.333, 16.888], [3.242, 1.589, 22.184], [3.167, 6.681, 20.093], [10.248, 9.422, 19.445], [6.744, 0.219, 23.655], [10.206, 1.365, 19.96], [10.24, 6.837, 22.187], [9.552, 10.335, 15.586], [0.605, 4.746, 17.907], [8.6, 5.572, 19.55], [4.991, 7.952, 21.897], [2.742, 0.705, 15.599], [0.525, 1.027, 16.247], [1.556, 1.903, 18.118], [4.992, 9.425, 23.285], [8.502, 5.424, 21.701], [3.241, 0.22, 23.657], [8.488, 7.95, 21.899], [3.563, 2.634, 18.404], [5.378, 3.644, 18.975], [6.798, 2.997, 16.342], [6.738, 8.278, 23.713], [4.991, 2.703, 21.893], [6.743, 5.468, 23.656], [4.992, 4.175, 23.284], [1.416, 5.612, 19.648], [1.06, 1.956, 14.609], [10.244, 5.468, 23.66], [3.242, 5.47, 23.658], [3.242, 8.28, 23.711], [8.503, 0.172, 21.701], [1.494, 5.422, 21.701], [10.244, 0.218, 23.658], [1.41, 0.024, 19.359], [5.113, 6.58, 17.894], [8.492, 2.701, 21.898], [3.309, 1.329, 20.029], [1.432, 9.991, 17.398], [2.98, 4.31, 19.261], [1.491, 7.95, 21.9], [10.386, 5.334, 15.742], [3.506, 9.684, 16.8], [3.24, 6.84, 22.186], [6.739, 6.839, 22.187], [1.492, 9.425, 23.286], [3.103, 8.052, 15.896], [4.076, 3.144, 16.497], [10.211, 6.747, 19.99], [4.996, 0.176, 21.7], [10.244, 3.028, 23.708], [8.492, 9.424, 23.286], [6.74, 3.029, 23.71], [1.494, 2.7, 21.897], [1.494, 4.174, 23.286], [8.475, 10.254, 19.616], [3.244, 3.028, 23.71], [8.003, 0.714, 17.878], [4.822, 5.565, 19.525], [6.741, 1.591, 22.185], [8.178, 8.536, 15.996], [7.673, 10.202, 11.333], [8.495, 4.174, 23.285], [5.125, 10.337, 19.645], [6.758, 1.292, 20.096], [6.83, 2.381, 18.36], [10.243, 1.587, 22.184], [4.993, 5.425, 21.699], [5.066, 1.09, 18.004], [6.499, 6.051, 15.371], [5.764, 5.518, 14.312], [5.402, 4.19, 14.403], [1.847, 6.294, 16.824], [5.45, 1.529, 14.781], [5.574, 9.217, 16.575], [7.162, 0.032, 15.878], [8.096, 6.138, 17.618], [10.389, 4.25, 20.141], [10.243, 8.224, 14.714], [9.359, 8.968, 15.421], [8.3, 3.651, 18.798], [9.795, 2.532, 16.738], [2.277, 6.997, 15.717], [7.3, 10.232, 13.815], [7.5, 10.201, 12.548], [0.751, 5.434, 16.712], [8.467, 5.055, 13.717], [8.457, 4.666, 15.733], [2.354, 1.606, 14.578]]}, "structure_after_r2SCAN": {"cell_angstrom": [10.5, 10.5, 29.0], "elements": "O O O O O Si Si O Si Si Si Si O O O O O O Si O O O Si O Si Si O Si Si O O O O O O Si O O O O Si O O O O Si Si Si O O O Si Si Si O O O O O O O Si O O O Si O O Si Si O O Hf O O O Hf Hf O O O O Hf O O Hf O O Hf O Hf O O O Hf O O O O O Hf Hf O O O O O O O Hf O O O O O O O Hf Hf Hf Hf O O O O O Hf O O Hf Hf O O Hf Hf O O Hf Hf O Hf Hf O O O B O O O O Lu O O O B O O B O B B O Lu B", "tags": "00011101110100101100001110110011101000110001010010101100001001111000111112211211212111211122221112222112222221121112112221112222221211211211122111111111111111111111", "positions_angstrom": [[0.65, 7.372, 8.74], [7.923, 1.244, 8.969], [8.606, 9.774, 5.956], [10.38, 4.119, 12.188], [2.696, 10.382, 11.164], [7.706, 6.763, 10.167], [7.054, 9.508, 6.398], [6.231, 6.998, 10.844], [8.168, 2.806, 9.325], [4.865, 6.756, 11.686], [3.577, 5.791, 7.331], [4.379, 1.343, 13.307], [9.646, 9.429, 8.263], [1.666, 3.479, 5.404], [8.809, 7.948, 10.21], [0.365, 2.667, 7.502], [10.318, 6.725, 12.705], [3.9, 5.562, 11.166], [6.63, 6.561, 7.134], [2.725, 1.775, 7.025], [2.504, 6.864, 6.731], [7.392, 6.573, 8.578], [0.373, 3.175, 10.972], [0.739, 1.611, 11.27], [5.026, 3.235, 15.445], [6.426, 0.661, 8.706], [5.513, 0.858, 10.021], [9.374, 5.379, 12.408], [10.016, 9.482, 6.695], [9.395, 3.806, 5.631], [9.597, 3.109, 9.982], [8.464, 5.618, 11.057], [4.096, 10.238, 13.282], [0.58, 0.2, 6.512], [3.185, 9.894, 18.836], [1.262, 1.297, 7.515], [8.175, 3.65, 7.944], [7.003, 2.709, 5.704], [6.854, 3.165, 10.278], [4.228, 3.292, 9.988], [0.353, 3.848, 6.355], [1.536, 0.612, 8.944], [5.041, 6.431, 7.422], [5.228, 2.1, 12.183], [3.737, 4.37, 6.585], [3.104, 9.321, 12.302], [5.783, 1.675, 6.014], [3.136, 2.977, 6.02], [6.408, 6.634, 20.045], [4.432, 2.27, 5.287], [2.941, 2.109, 13.384], [7.929, 3.869, 6.357], [3.181, 4.548, 10.096], [1.271, 0.286, 10.495], [6.676, 9.743, 7.971], [6.801, 7.912, 6.229], [5.627, 1.62, 7.648], [6.175, 0.134, 5.572], [3.999, 8.118, 11.728], [0.434, 5.36, 6.972], [0.163, 8.031, 6.278], [10.139, 8.488, 9.465], [0.405, 9.416, 10.547], [5.315, 6.479, 13.229], [1.725, 8.764, 12.978], [0.928, 6.899, 7.185], [2.892, 5.455, 8.762], [7.207, 5.324, 6.247], [5.443, 2.395, 10.594], [0.614, 7.756, 13.661], [1.733, 3.92, 10.451], [1.567, 6.95, 14.718], [9.902, 3.364, 18.587], [1.16, 0.602, 21.644], [9.904, 8.708, 23.655], [6.474, 9.645, 19.47], [6.349, 7.64, 16.674], [2.908, 2.019, 22.128], [2.846, 7.088, 20.029], [9.966, 9.853, 19.395], [6.409, 0.649, 23.599], [9.862, 1.796, 19.897], [9.906, 7.267, 22.131], [9.345, 10.635, 15.663], [-0.024, 5.282, 17.881], [8.273, 5.996, 19.488], [4.656, 8.382, 21.841], [2.442, 0.976, 15.475], [0.29, 1.434, 16.15], [1.192, 2.371, 18.015], [4.657, 9.855, 23.23], [8.168, 5.854, 21.645], [2.907, 0.65, 23.601], [8.154, 8.38, 21.843], [3.209, 3.057, 18.319], [5.005, 4.041, 18.916], [6.464, 3.195, 16.264], [6.403, 8.708, 23.657], [4.656, 3.133, 21.838], [6.408, 5.898, 23.6], [4.657, 4.605, 23.228], [1.069, 6.054, 19.569], [0.802, 2.206, 14.421], [9.91, 5.899, 23.605], [2.907, 5.9, 23.602], [2.908, 8.71, 23.655], [8.168, 0.602, 21.645], [1.159, 5.852, 21.646], [9.909, 0.648, 23.602], [1.118, 0.465, 19.303], [4.879, 6.895, 17.753], [8.157, 3.131, 21.842], [2.94, 1.778, 19.956], [1.211, 10.456, 17.372], [2.588, 4.779, 19.028], [1.156, 8.38, 21.844], [9.831, 6.128, 15.778], [3.318, 10.101, 16.784], [2.905, 7.27, 22.13], [6.404, 7.269, 22.131], [1.157, 9.855, 23.23], [2.874, 8.386, 16.065], [3.752, 3.445, 16.397], [9.875, 7.166, 19.971], [4.662, 0.606, 21.644], [9.909, 3.458, 23.652], [8.157, 9.854, 23.23], [6.405, 3.459, 23.654], [1.16, 3.13, 21.841], [1.159, 4.604, 23.23], [8.21, 10.696, 19.581], [2.909, 3.458, 23.654], [7.735, 1.162, 17.848], [4.501, 5.995, 19.426], [6.406, 2.021, 22.129], [7.885, 8.859, 15.696], [8.443, 10.904, 11.556], [8.16, 4.604, 23.229], [4.837, 10.74, 19.619], [6.425, 1.734, 20.045], [6.469, 2.781, 18.307], [9.908, 2.017, 22.128], [4.658, 5.855, 21.644], [4.735, 1.458, 17.95], [6.349, 6.126, 15.324], [5.595, 5.656, 14.246], [5.132, 4.364, 14.29], [1.232, 6.978, 17.068], [5.077, 1.71, 14.782], [5.358, 9.573, 16.538], [6.965, 0.422, 15.851], [7.772, 6.742, 17.687], [10.091, 4.611, 20.093], [10.046, 8.683, 14.492], [9.127, 9.312, 15.266], [7.934, 4.095, 18.656], [9.522, 2.996, 16.552], [1.915, 7.449, 15.932], [7.299, 11.054, 13.79], [7.891, 10.967, 12.647], [0.142, 6.123, 16.796], [8.414, 4.98, 13.638], [8.272, 4.768, 15.638], [2.081, 1.78, 14.369]]}, "run_times": ["melt and quench of 2 cells with the learned potential PET-MAD, 64 runs (164 atoms): 1,990 to 3,538 s each on 4 vCPUs (AMD EPYC, Intel Xeon).", "r²SCAN relaxation, 128 runs (164 atoms): 103 to 1,039 s each on 16 vCPUs (AMD EPYC, Intel Xeon).", "HSE06 single point, 4 runs (164 atoms): 439 to 869 s each on 16 vCPUs (AMD EPYC, Intel Xeon)."]}